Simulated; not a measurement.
{"formula": "GaP", "crystal": "GaP", "space_group": "F-43m", "property": "how much a point defect lowers the lattice thermal conductivity", "of": {"defect": "Sb on Ga's site", "site": "4a (0, 0, 0)", "charge": 2, "unpaired_electrons": 0, "guest's_distance_from_that_site_in_r²SCAN_Å": 0.0, "masses_amu": {"Sb": 121.8, "Ga": 69.7}, "1e20_per_cm3_as_percent_of_the_atoms": 0.2}, "series": ["Defects on Ga's site in GaP, at a charge of +2, as scatterers of heat", "Sb on Ga's site in GaP, at each charge, as a scatterer of heat", "Sb on Ga's site in different crystals, at a charge of +2, as a scatterer of heat"], "method": {"programs": "VASP 6.6.1 for the forces, phono3py 4.13 for three-phonon scattering and the Boltzmann equation, FourPhonon 1.3 for four-phonon scattering, and our own scripts for the sum over the three lowest branches, isotope scattering (by Tamura's formula), relaxations, force constants and T-matrix", "steps": ["The defect's spin and starting structure were taken from a separate search of ours in VASP, among several structures. By that search's energies in r²SCAN, set against HSE06's band edges, this is its stable charge for Fermi levels from 0 to 0.92 eV above the valence-band top, in a gap of 2.26 eV.", "It was relaxed in r²SCAN in supercells of 64 and 216 sites, and from r²SCAN's structure in HSE06 and in PBEsol in 64, each at that method's own lattice constants, in a uniform background charge. Since one k-point can distort a defect in the small supercell, r²SCAN relaxed it there with 4 symmetric ones, and the force that one alone then leaves was taken out of the other two methods' relaxations. Its distances and stretching constants are given for the large supercell in r²SCAN, and for the small one in the other two.", "In each of those, force constants were calculated for the guest and its first neighbours, and for any far-moved or spin-bearing atoms and their neighbours, by moves of ±0.02 Å, with symmetry used for equivalent atoms. In r²SCAN's small supercell that was done for the nearest 17 atoms, out to about the second neighbours, and every method takes the outer ones' part from there. HSE06 and PBEsol take the change from the small supercell to the large one from r²SCAN. Further out, to about 11 Å, the change in the force constants comes from the defect's strain and the pure crystal's third-order constants.", "Each phonon's rate of scattering is the T-matrix's, which holds to all orders for one defect in an endless crystal (after Mingo and others, 2010). It's averaged over the defect's orientations, multiplied by the concentration, and added to the phonon's other rates. A rate that is given for a frequency is a weighted mean over the phonons within about 12% of it, each scaled to it as the fourth power (or within about 20% and as the square, for the pure crystal's). So near a sharp resonance it can be far from the rate at that very frequency. Mass and bonds interfere, so their separate parts don't add up to the whole. A resonance here is a frequency at which one scattering channel's phase shift rises through an odd multiple of π/2, where that channel scatters as strongly as it can. It may be sharp or very broad, and is counted only if the shift goes on by at least 0.1π before it falls back. The shifts are found with the crystal's spectrum smoothed over about 0.2% of its highest frequency, so a resonance that needs a sharper feature of that spectrum, such as a flat band's edge, isn't counted. In 200 tests on coarser grids of frequencies and wavevectors, 96% gave the same result within 3%. In the others the lowest resonance moved by up to 60%, or was found on only one grid.", "The pure crystal was relaxed in each method, at 0 K and with no thermal expansion. HSE06's was relaxed in r²SCAN with the hybrid's change in the forces and stress added, as found in a supercell of 64 atoms.", "Its harmonic force constants come from moving each atom by ±0.02 Å, in r²SCAN in a supercell of 216 atoms. HSE06's and PBEsol's are those, plus the method's own difference from r²SCAN in 64 atoms. Each supercell has one k-point, away from Γ, and a cutoff of 420 eV. The host's Ga has its d shell in the PAW core. The dipoles' long-range part has VASP's Born charges in PBEsol, and the electronic permittivity in r²SCAN from our DFT code. It's multiplied by 1.02 in HSE06 and 0.89 in PBEsol, as fitted to their distant force constants.", "Its third- and fourth-order constants were fitted to the forces in small, randomly shaken supercells, in r²SCAN and in PBEsol. HSE06 has no fit of its own. It takes r²SCAN's, with the third order multiplied by 1.01, the ratio of the two methods' cubic forces in one shaken supercell.", "The conductivity is the lattice's alone, with three-phonon, four-phonon and natural isotope scattering, and is a mean over directions unless one is named. Relaxation times were summed over a mesh of 29,791 wavevectors, except in the three lowest branches, which our own script summed over 6,000 distinct ones that crowd towards Γ. There the three- and four-phonon rates are interpolated, with the three-phonon ones near Γ calculated on meshes two and four times as fine. For longer waves than were calculated, both are taken to fall as the square of the frequency. What the full solution of the Boltzmann equation adds to the relaxation times' result was taken from a mesh of 9,261 wavevectors, and the tunnelling between branches was added."], "known_error": "This method missed our pass mark against measurements at 300 K. For 11 impurities that give few free carriers, r²SCAN's added thermal resistivity is typically off by a factor of 1.6, either way, where the mark was 1.5. The worst three are off by 2.5 to 3, and the conductivity itself typically by 22%. Of 21 pairs of their samples that differ clearly, 15 are in the right order. A twelfth impurity gave no result. It's much worse for dopants that give free carriers. For five in Si, 3C-SiC and GaN, the measured added resistivity is typically four times r²SCAN's, and can be far more, probably because the carriers' own scattering is left out. So these values aren't those of a crystal with that many free carriers. The change in the force constants is cut off beyond the nearest atoms, in every method alike. Against r²SCAN's own forces for a frozen sound wave, on ten dopants, that put the bonds' part of the scattering off by about 10% in the middle of the acoustic band, and by a typical factor of 1.5 (2.7 at worst) at the lowest frequencies tested, either way. Against published calculations of 12 defects, r²SCAN's added resistivity is within 40% for nine. For three shallow dopants it's about two to four times smaller than theirs, which we haven't explained."}, "results": {"r²SCAN": {"mean_conductivity_at_300_K_without_free_carriers_W_per_m_K": {"pure": 103, "1e17 per cm³": 103, "1e18 per cm³": 101, "1e19 per cm³": 92.2, "1e20 per cm³": 57.3, "1e21 per cm³": 24.6}, "defects_per_cm3_that_lower_it_by": {"a tenth": 9.7e+18, "half": 1.4e+20}, "with_1e20_defects_per_cm3": {"fall_at_300_K_percent": 44, "added_thermal_resistivity_at_300_K_m_K_per_kW": 7.7, "conductivity_at_300_K_with_part_of_the_scattering_W_per_m_K": {"the change of mass alone": 56.6, "the change of the bonds alone": 81.3}, "other_conductivities_W_per_m_K": {"at 200 K": {"pure": 173, "with_defects": 83.0}, "at 400 K": {"pure": 71.1, "with_defects": 44.3}, "at 600 K": {"pure": 42.1, "with_defects": 30.4}, "with boundaries that limit free paths to 20 nm, at 300 K": {"pure": 8.03, "with_defects": 6.57}, "with boundaries that limit free paths to 100 nm, at 300 K": {"pure": 22.3, "with_defects": 15.3}, "with boundaries that limit free paths to 1000 nm, at 300 K": {"pure": 58.9, "with_defects": 33.7}}, "below_which_half_of_the_heat_is_carried_by_relaxation_times_at_300_K": {"frequency_THz": {"pure": 2.1}, "free_path_nm": {"pure": 770}}, "mean_scattering_rates_of_phonons_at_300_K_per_ns": {"0.5 THz": {"by_the_defects": 0.0068, "by_their_mass_alone": 0.0053, "by_their_bonds_alone": 0.0017, "in_the_pure_crystal": 0.77}, "1 THz": {"by_the_defects": 0.13, "by_their_mass_alone": 0.11, "by_their_bonds_alone": 0.033, "in_the_pure_crystal": 5.0}, "1.5 THz": {"by_the_defects": 0.87, "by_their_mass_alone": 0.83, "by_their_bonds_alone": 0.19, "in_the_pure_crystal": 3.6}, "2 THz": {"by_the_defects": 4.7, "by_their_mass_alone": 6.2, "by_their_bonds_alone": 0.88, "in_the_pure_crystal": 3.9}, "3 THz": {"by_the_defects": 52, "by_their_mass_alone": 34, "by_their_bonds_alone": 26, "in_the_pure_crystal": 28}, "4 THz": {"by_the_defects": 23, "by_their_mass_alone": 17, "by_their_bonds_alone": 14, "in_the_pure_crystal": 160}}}, "lowest_resonance": "none up to 4.2 THz, below which over 90% of the pure crystal's heat is carried", "the_guest's_neighbours": [{"to": "4 P", "distance_Å": 2.5, "stretching_constant_eV_per_Å2": 7.1}], "Ga's_neighbours_in_the_pure_crystal": [{"to": "4 P", "distance_Å": 2.37, "stretching_constant_eV_per_Å2": 6.4}], "principal_stiffnesses_against_moving_that_atom_alone_eV_per_Å2": {"Sb": [13.5, 13.5, 13.5], "Ga in the pure crystal": [10.9, 10.9, 10.9]}}, "HSE06": {"mean_conductivity_at_300_K_without_free_carriers_W_per_m_K": {"pure": 113, "1e17 per cm³": 113, "1e18 per cm³": 112, "1e19 per cm³": 102, "1e20 per cm³": 63.7, "1e21 per cm³": 26.8}, "defects_per_cm3_that_lower_it_by": {"a tenth": 1e+19, "half": 1.4e+20}, "with_1e20_defects_per_cm3": {"fall_at_300_K_percent": 44, "added_thermal_resistivity_at_300_K_m_K_per_kW": 6.9, "conductivity_at_300_K_with_part_of_the_scattering_W_per_m_K": {"the change of mass alone": 60.7, "the change of the bonds alone": 89.2}, "other_conductivities_W_per_m_K": {"at 200 K": {"pure": 189, "with_defects": 92.2}, "at 400 K": {"pure": 78.3, "with_defects": 49.3}, "at 600 K": {"pure": 46.7, "with_defects": 33.9}, "with boundaries that limit free paths to 20 nm, at 300 K": {"pure": 8.41, "with_defects": 6.91}, "with boundaries that limit free paths to 100 nm, at 300 K": {"pure": 23.6, "with_defects": 16.4}, "with boundaries that limit free paths to 1000 nm, at 300 K": {"pure": 63.2, "with_defects": 36.9}}, "below_which_half_of_the_heat_is_carried_by_relaxation_times_at_300_K": {"frequency_THz": {"pure": 2.1}, "free_path_nm": {"pure": 840}}, "mean_scattering_rates_of_phonons_at_300_K_per_ns": {"0.5 THz": {"by_the_defects": 0.0063, "by_their_mass_alone": 0.0051, "by_their_bonds_alone": 0.0013, "in_the_pure_crystal": 0.75}, "1 THz": {"by_the_defects": 0.12, "by_their_mass_alone": 0.1, "by_their_bonds_alone": 0.026, "in_the_pure_crystal": 4.4}, "1.5 THz": {"by_the_defects": 0.75, "by_their_mass_alone": 0.79, "by_their_bonds_alone": 0.16, "in_the_pure_crystal": 3.4}, "2 THz": {"by_the_defects": 3.7, "by_their_mass_alone": 5.8, "by_their_bonds_alone": 0.72, "in_the_pure_crystal": 3.5}, "3 THz": {"by_the_defects": 46, "by_their_mass_alone": 35, "by_their_bonds_alone": 24, "in_the_pure_crystal": 24}, "4 THz": {"by_the_defects": 22, "by_their_mass_alone": 17, "by_their_bonds_alone": 15, "in_the_pure_crystal": 120}}}, "lowest_resonance": "none up to 4.2 THz, below which over 90% of the pure crystal's heat is carried", "the_guest's_neighbours": [{"to": "4 P", "distance_Å": 2.48, "stretching_constant_eV_per_Å2": 7.9}], "Ga's_neighbours_in_the_pure_crystal": [{"to": "4 P", "distance_Å": 2.37, "stretching_constant_eV_per_Å2": 6.7}], "principal_stiffnesses_against_moving_that_atom_alone_eV_per_Å2": {"Sb": [14.4, 14.4, 14.4], "Ga in the pure crystal": [11.3, 11.3, 11.3]}}, "PBEsol": {"mean_conductivity_at_300_K_without_free_carriers_W_per_m_K": {"pure": 98.3, "1e17 per cm³": 98.2, "1e18 per cm³": 97.0, "1e19 per cm³": 87.8, "1e20 per cm³": 55.2, "1e21 per cm³": 24.3}, "defects_per_cm3_that_lower_it_by": {"a tenth": 9.2e+18, "half": 1.4e+20}, "with_1e20_defects_per_cm3": {"fall_at_300_K_percent": 44, "added_thermal_resistivity_at_300_K_m_K_per_kW": 8.0, "conductivity_at_300_K_with_part_of_the_scattering_W_per_m_K": {"the change of mass alone": 55.1, "the change of the bonds alone": 76.4}, "other_conductivities_W_per_m_K": {"at 200 K": {"pure": 168, "with_defects": 80.9}, "at 400 K": {"pure": 66.4, "with_defects": 42.1}, "at 600 K": {"pure": 38.3, "with_defects": 28.3}, "with boundaries that limit free paths to 20 nm, at 300 K": {"pure": 8.13, "with_defects": 6.66}, "with boundaries that limit free paths to 100 nm, at 300 K": {"pure": 22.0, "with_defects": 15.3}, "with boundaries that limit free paths to 1000 nm, at 300 K": {"pure": 56.3, "with_defects": 32.5}}, "below_which_half_of_the_heat_is_carried_by_relaxation_times_at_300_K": {"frequency_THz": {"pure": 2.0}, "free_path_nm": {"pure": 760}}, "mean_scattering_rates_of_phonons_at_300_K_per_ns": {"0.5 THz": {"by_the_defects": 0.0082, "by_their_mass_alone": 0.0064, "by_their_bonds_alone": 0.0019, "in_the_pure_crystal": 0.88}, "1 THz": {"by_the_defects": 0.16, "by_their_mass_alone": 0.13, "by_their_bonds_alone": 0.038, "in_the_pure_crystal": 3.4}, "1.5 THz": {"by_the_defects": 1.2, "by_their_mass_alone": 1.2, "by_their_bonds_alone": 0.23, "in_the_pure_crystal": 3.5}, "2 THz": {"by_the_defects": 7.4, "by_their_mass_alone": 12, "by_their_bonds_alone": 1.6, "in_the_pure_crystal": 5.6}, "3 THz": {"by_the_defects": 50, "by_their_mass_alone": 22, "by_their_bonds_alone": 35, "in_the_pure_crystal": 32}, "4 THz": {"by_the_defects": 22, "by_their_mass_alone": 16, "by_their_bonds_alone": 15, "in_the_pure_crystal": 110}}}, "lowest_resonance": "none up to 4 THz, below which over 90% of the pure crystal's heat is carried", "the_guest's_neighbours": [{"to": "4 P", "distance_Å": 2.51, "stretching_constant_eV_per_Å2": 7.0}], "Ga's_neighbours_in_the_pure_crystal": [{"to": "4 P", "distance_Å": 2.37, "stretching_constant_eV_per_Å2": 6.5}], "principal_stiffnesses_against_moving_that_atom_alone_eV_per_Å2": {"Sb": [12.7, 12.7, 12.7], "Ga in the pure crystal": [10.6, 10.6, 10.6]}}}, "agreement": "At 300 K, 1e20 of these defects per cm³ lower the mean conductivity by 44% in r²SCAN, 44% in HSE06 and 44% in PBEsol. So the methods agree closely on the added resistivity, whose largest value is 1.16 times the smallest. Beside that of the Ga that it replaces, the guest's mean stiffness is 23% higher in r²SCAN, 28% higher in HSE06 and 20% higher in PBEsol. In every method the change of mass alone scatters more than that of the bonds. None of them has a resonance in the range that was searched.", "structure": {"host": {"cell_in_Å": {"r²SCAN": {"a": 5.467}, "HSE06": {"a": 5.463}, "PBEsol": {"a": 5.474}}, "sites_in_r²SCAN": [["Ga", "4a", 0.0, 0.0, 0.0], ["P", "4c", 0.25, 0.25, 0.25]], "starting_structure": "a measured one from the Crystallography Open Database"}, "the_guest's_place_in_r²SCAN_as_fractions_of_the_cell": [0.0, 0.0, 0.0], "nearby_atoms_in_r²SCAN_in_Å_from_the_guest_with_x_along_a_and_y_in_the_plane_of_a_and_b": [["Sb", 0.0, 0.0, 0.0], ["P", 1.45, 1.45, 1.44], ["P", -1.44, -1.44, 1.44], ["P", -1.44, 1.45, -1.45], ["P", 1.45, -1.44, -1.45], ["Ga", 2.79, 2.79, -0.05], ["Ga", -2.79, -2.79, -0.05], ["Ga", -2.78, -0.05, -2.79], ["Ga", 0.05, 2.79, -2.79], ["Ga", 2.79, -0.05, 2.78], ["Ga", 0.05, -2.79, 2.79], ["Ga", 2.79, -2.78, 0.05], ["Ga", -0.05, -2.78, -2.79], ["Ga", 2.79, 0.05, -2.79], ["Ga", -2.78, 2.79, 0.05], ["Ga", -2.79, 0.05, 2.79], ["Ga", -0.05, 2.79, 2.78]]}, "notes": {"on all the methods": ["These values are for this defect alone, spread at random, with no clusters or precipitates. The higher concentrations may be far more than the crystal can dissolve.", "A charged defect comes with free carriers or with other defects that balance its charge, and their own scattering is left out, as is any heat that carriers conduct. For a shallow dopant, the free carriers can scatter more than the dopant does.", "The charge's pull on the ions is included only within the supercell. In 16 tests in r²SCAN, carrying it on to 11 Å by Coulomb's law typically raised the added resistivity by about 10% (from −4 to +21%), so it's probably a little low here, unless other charges screen that pull. The rates at the lowest frequencies typically rose by half, and at most nearly threefold, while some others fell. In 56 more tests it moved the lowest resonance by over 10% in about a tenth, and at most by a factor of two.", "Spin–orbit coupling is left out.", "In r²SCAN, the added resistivity at 1e20 per cm³ changes by under 0.1% without the finest mesh of wavevectors, by relaxation times, and by 15% if the second neighbours' own force constants come from the strain alone. So the change in the bonds reaches far, and some of it probably lies beyond the atoms that were moved.", "The pure crystal's own force constants and scattering rates were calculated once beforehand, in 113 core-hours, which the runs below leave out.", "VASP prints its BRMIX warning once in a charged cell's first, rough run, since that starts from neutral atoms' density. That one is harmless."]}, "run_times": ["r²SCAN relaxation in VASP, 2 runs (64 to 216 atoms): 687 to 770 s each on 32 vCPUs (AMD EPYC, Intel Xeon).", "r²SCAN relaxation in VASP (64 atoms): 65 s on 16 vCPUs (AMD EPYC).", "r²SCAN force constants in VASP (64 atoms): 601 s on 16 vCPUs (AMD EPYC).", "the change in the force constants, and the supercell's stability, 4 runs: 2 s each on 4 vCPUs (AMD EPYC).", "r²SCAN force constants in VASP, 2 runs (216 atoms): 984 to 993 s each on 32 vCPUs (AMD EPYC, Intel Xeon).", "the T-matrix, and the Boltzmann equation in phono3py, 3 runs: 351 to 446 s each on 16 vCPUs (AMD EPYC).", "the scattering's phase shifts, for any resonances, 3 runs: 85 to 97 s each on 16 vCPUs (Intel Xeon).", "HSE06 relaxation in VASP (64 atoms): 540 s on 16 vCPUs (AMD EPYC).", "HSE06 force constants in VASP (64 atoms): 1,306 s on 16 vCPUs (AMD EPYC).", "PBEsol relaxation in VASP (64 atoms): 39 s on 16 vCPUs (AMD EPYC).", "PBEsol force constants in VASP (64 atoms): 187 s on 16 vCPUs (Intel Xeon)."]}